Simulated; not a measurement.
{"formula": "Ta6MnRu5", "space_group": "Immm", "property": "Bader charges", "method": {"name": "r²SCAN, with Bader's analysis of the density", "program": "our DFT code", "known_error": "In our tests on over 100 crystals, our DFT code's and VASP's mean charges of an element differed by 0.01 e in the median, and by about 0.3 e at most, in perchlorates, where our DFT code's match a calculation with all the electrons."}, "notes": ["Sites are numbered by element in the order of the structure's list, and are given only where an element's atoms differ by 0.05 e or more.", "A Bader charge is not an oxidation state: in a salt it's usually smaller, and in an alloy it also counts how the atoms share the space.", "Our own script averages the atoms' charges, and gives any maximum of the density on a bond between two like atoms of a non-metal or metalloid to those atoms.", "Electrons between the atoms, as in an electride, count as an atom's unless the density has a maximum there.", "The values leave out spin–orbit coupling.", "The remaining notes are on the crystal's structure and ground state.", "r²SCAN can give a metal moments that are too large, or that the real one lacks, and can choose the wrong order."], "values": {"mean_charges_e": {"Ta": 1.09, "Mn": -0.41, "Ru": -1.22}, "charges_of_unlike_sites_e": {"Ta1": 0.99, "Ta2": 1.14, "Ru1": -1.28, "Ru2": -1.26, "Ru3": -1.17}, "mean_basin_volumes_Å3": {"Ta": 13.8, "Mn": 13.1, "Ru": 18.1}}, "structure": {"cell": {"a": 4.44, "b": 6.252, "c": 13.436}, "sites": [["Ta", "4g", 0, 0.2385, 0], ["Ta", "8l", 0, 0.2564, 0.3383], ["Mn", "2b", 0, 0.5, 0.5], ["Ru", "2c", 0.5, 0.5, 0], ["Ru", "4i", 0, 0, 0.1763], ["Ru", "4j", 0.5, 0, 0.3348]], "relaxed_in": "r²SCAN", "starting_structure": "a calculated one from the Alexandria database"}, "ground_state": {"method": "r²SCAN", "program": "our DFT code", "energy_above_hull_meV_per_atom": 74, "magnetic_order": "antiferromagnetic"}, "run_times": {"this_property": ["Our DFT code, r²SCAN single point with Bader charges (24 atoms, 240 k-points, spin-polarised): 91 s on 16 vCPUs (AMD EPYC)."]}}